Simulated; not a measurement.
{"formula": "PtZn2", "space_group": "Cmcm", "property": "relaxed structure and formation energy", "method": {"name": "r²SCAN", "program": "our DFT code", "known_error": "On alloys and other crystals with few anions or none in our tests, it missed measured formation enthalpies by 0.05 eV per atom and volumes by 1.5% on average. Its competing phases and elements may have used any of our builds. Put on one zero, their energies agreed within 0.13 meV per atom in nine of ten, but about one magnetic run in fifty ended in another state."}, "notes": ["A learned potential took the relaxation's first steps, and DFT finished it. No distortion of lower symmetry was looked for, except any that an order of spins or orbitals brings, so the crystal may be unstable against one.", "The values with spin–orbit coupling rest on a further run, with no atom moved. All the others leave it out. In our tests on six compounds, our DFT code and VASP differed by 0.01 eV per atom on average in the coupling's effect on the formation energy.", "The hull is built from a list of measured and predicted phases of these elements, in the same method. Most of those were relaxed by a learned potential and then loosely by DFT, which in a few left the potential's cell as it was.", "In our tests the cohesive energies of 22 transition metals missed by 0.4 eV per atom on average, and a compound carries its elements' errors in proportion.", "The states at the Fermi level are averaged over about 0.1 eV.", "A label such as Zn1 counts that element's sites, in the structure's order.", "The formation energy is relative to fcc Pt and hcp Zn."], "structure": {"cell": {"a": 2.806, "b": 13.916, "c": 4.327}, "sites": [["Pt", "4c", 0, 0.114, 0.25], ["Zn", "4c", 0, 0.4457, 0.25], ["Zn", "4c", 0, 0.7761, 0.25]], "relaxed_in": "r²SCAN", "before_relaxation": {"source": "a calculated one from the Open Quantum Materials Database", "space_group": "Cmcm", "cell": {"a": 2.824, "b": 14.057, "c": 4.382}, "sites": [["Pt", "4c", 0, 0.1137, 0.25], ["Zn", "4c", 0, 0.4454, 0.25], ["Zn", "4c", 0, 0.7764, 0.25]]}}, "values": {"formation_energy_eV_per_atom": -0.496, "energy_above_hull_meV_per_atom": 16, "cohesive_energy_eV_per_atom": 3.37, "band_gap_eV": 0.0, "states_at_fermi_level_per_eV_per_atom": 0.22, "unenhanced_sommerfeld_coefficient_mJ_per_K2_per_mol_of_atoms": 0.51, "density_g_per_cm3": 12.81, "volume_Å3_per_atom": 14.08, "magnetic_order": "none", "formation_energy_with_spin_orbit_eV_per_atom": -0.475, "band_gap_with_spin_orbit_eV": 0.0, "states_at_fermi_level_with_spin_orbit_per_eV_per_atom": 0.22, "dimensions_of_bonding": 3, "is_polar": false, "nearest_neighbours_Å": {"Zn–Zn": 2.64, "Pt–Zn": 2.65}, "neighbours": {"Pt": "10 Zn at 2.65 to 2.73 Å and 2 Pt at 2.81 Å [anticuboctahedron]", "Zn1": "6 Zn (2 at 2.64, 2 at 2.75 and 2 at 2.81 Å) and 6 Pt (4 at 2.71 and 2 at 2.73 Å) [anticuboctahedron]", "Zn2": "4 Pt (2 at 2.65 and 2 at 2.66 Å) and 8 Zn (4 at 2.68, 2 at 2.75 and 2 at 2.81 Å) [anticuboctahedron]"}, "lowest_mixture_of_other_formulas": [{"formula": "Pt7Zn12", "space_group": "Pbam", "share_of_atoms": 0.704, "formation_energy_eV_per_atom": -0.542, "structure_is_from": "the Materials Project"}, {"formula": "PtZn3", "space_group": "I4/mmm", "share_of_atoms": 0.296, "formation_energy_eV_per_atom": -0.441, "structure_is_from": "the Materials Project"}], "energy_above_that_mixture_meV_per_atom": 16}, "notes_on_the_results": {"notes": ["Another structure of this formula, one from Alexandria in space group Cmcm too, with much the same sites, lies 16 meV per atom below the crystal. That structure has a formation energy of −0.512 eV per atom and 14.1 Å³ per atom, and is listed with 6 atoms in its primitive cell. On its own mesh of k-points, that structure's gap is zero in r²SCAN.", "No lower state came from starting with parallel spins."]}, "run_times": {"relaxation_and_ground_state": ["The learned potential PET-MAD, first guess at the structure, which DFT may not use (6 atoms): 15 s on 4 vCPUs (Intel Xeon).", "Our DFT code, r²SCAN single point, 5 runs (6 atoms): from 4 s (360 k-points, light settings) to 8 s (1,080 k-points) on 4 vCPUs (AMD EPYC), summing to 30 s.", "Our DFT code, r²SCAN relaxation (6 atoms, 450 k-points, 6 steps): 9 s on 4 vCPUs (AMD EPYC).", "Our DFT code, r²SCAN relaxation (6 atoms, 1,080 k-points, 5 steps): 6 s on 16 vCPUs (AMD EPYC).", "Our DFT code, r²SCAN single point with band energies (6 atoms, 480 k-points, bands at 415 k-points): 3 s on 16 vCPUs (AMD EPYC).", "Our DFT code, r²SCAN single point with density of states (6 atoms, 288 k-points, 2,304-point k-mesh for the density of states): 8 s on 4 vCPUs (AMD EPYC).", "Our DFT code, r²SCAN+SOC single point with density of states (6 atoms, 288 k-points, 2,304-point k-mesh for the density of states): 19 s on 16 vCPUs (Intel Xeon).", "Together these used 12 vCPU-minutes."]}}